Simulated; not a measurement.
{"formula": "SnNb2F11", "space_group": "Ibam", "property": "Bader charges", "method": {"name": "r²SCAN, with Bader's analysis of the density", "program": "our DFT code", "known_error": "In our tests on over 100 crystals, our DFT code's and VASP's mean charges of an element differed by 0.01 e in the median, and by about 0.3 e at most, in perchlorates, where our DFT code's match a calculation with all the electrons."}, "notes": ["A Bader charge is not an oxidation state: in a salt it's usually smaller, and in an alloy it also counts how the atoms share the space.", "Our own script averages the atoms' charges, and gives any maximum of the density on a bond between two like atoms of a non-metal or metalloid to those atoms.", "Electrons between the atoms, as in an electride, count as an atom's unless the density has a maximum there.", "The values leave out spin–orbit coupling.", "The remaining notes are on the crystal's structure and ground state.", "Without a U, r²SCAN can turn an insulating oxide or halide with moments into a metal.", "r²SCAN can give a metal moments that are too large, or that the real one lacks, and can choose the wrong order."], "caution": "The crystal's structure or ground state is in some doubt; see the notes after the results.", "values": {"mean_charges_e": {"Sn": 1.79, "Nb": 2.97, "F": -0.7}, "mean_basin_volumes_Å3": {"Sn": 18.1, "Nb": 9.4, "F": 14.6}}, "structure": {"cell": {"a": 7.693, "b": 10.001, "c": 11.108}, "sites": [["Sn", "4a", 0, 0, 0.25], ["Nb", "8j", 0.1312, 0.3202, 0], ["F", "4d", 0.5, 0, 0], ["F", "8j", 0.1336, 0.7179, 0], ["F", "16k", 0.0995, 0.1922, 0.1298], ["F", "16k", 0.2452, 0.0758, 0.3792]], "relaxed_in": "r²SCAN", "starting_structure": "a calculated one from the Alexandria database"}, "ground_state": {"method": "r²SCAN", "program": "our DFT code", "energy_above_hull_meV_per_atom": 43, "magnetic_order": "ferromagnetic", "kind_of_order_is_decided_in_this_method": false}, "notes_on_the_results": {"notes": ["The basins leave out 7% of the cell, where the density is under 0.001 electrons per bohr³.", "The remaining notes are on the crystal's structure and ground state.", "The magnetic order is undecided, since the lowest states are too close to rank with confidence."]}, "run_times": {"this_property": ["Our DFT code, r²SCAN single point with Bader charges (28 atoms, 256 k-points, spin-polarised): 55 s on 16 vCPUs (AMD EPYC)."]}}